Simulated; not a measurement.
{"formula": "TiV3B4", "space_group": "Pmm2", "property": "electric field gradients and quadrupole couplings", "method": {"name": "r²SCAN", "program": "dft", "known_error": "In our tests on 74 crystals, 83 quadrupole couplings of various elements lay typically 10% from the measured ones, and within 25% four times in five, though small ones can be far off."}, "notes": ["The gradients are for atoms at rest. Vzz is the tensor's principal value of largest size. A coupling is the size of eQVzz/h, for the isotope's tabulated quadrupole moment Q (Stone, IAEA, INDC(NDS)-0833, 2021). A site's number counts its element's sites in the structure's order."], "caution": "Some of these results are doubtful; see the notes after them.", "structure": {"cell": {"a": 2.982, "b": 3.072, "c": 8.151}, "sites": [["Ti", "1a", 0, 0, 0], ["V", "1b", 0, 0.5, 0.4979], ["V", "1c", 0.5, 0, 0.7003], ["V", "1d", 0.5, 0.5, 0.21], ["B", "1a", 0, 0, 0.2925], ["B", "1b", 0, 0.5, 0.7833], ["B", "1c", 0.5, 0, 0.4149], ["B", "1d", 0.5, 0.5, 0.9032]], "relaxed_in": "r²SCAN", "starting_structure": "a guess, made by putting other elements into another crystal's structure, and relaxing or resizing it with learned potentials"}, "values": {"sites": {"Ti": {"Vzz_1e21_V_per_m2": 0.61, "asymmetry": 0.59, "isotope": "49Ti", "quadrupole_coupling_size_MHz": 3.65, "highest_NQR_line_MHz": 0.753}, "V1": {"Vzz_1e21_V_per_m2": 2.07, "asymmetry": 0.91, "isotope": "51V", "quadrupole_coupling_size_MHz": 2.6, "highest_NQR_line_MHz": 0.508}, "V2": {"Vzz_1e21_V_per_m2": 2.14, "asymmetry": 0.98, "isotope": "51V", "quadrupole_coupling_size_MHz": 2.68, "highest_NQR_line_MHz": 0.516}, "V3": {"Vzz_1e21_V_per_m2": -1.19, "asymmetry": 0.89, "isotope": "51V", "quadrupole_coupling_size_MHz": 1.5, "highest_NQR_line_MHz": 0.294}, "B1": {"Vzz_1e21_V_per_m2": 0.11, "asymmetry": 0.09, "Vzz_axis": "along a", "isotope": "11B", "quadrupole_coupling_size_MHz": 0.112, "highest_NQR_line_MHz": 0.056}, "B2": {"Vzz_1e21_V_per_m2": -0.11, "asymmetry": 0.44, "Vzz_axis": "along c", "isotope": "11B", "quadrupole_coupling_size_MHz": 0.105, "highest_NQR_line_MHz": 0.054}, "B3": {"Vzz_1e21_V_per_m2": 0.12, "asymmetry": 0.16, "Vzz_axis": "along a", "isotope": "11B", "quadrupole_coupling_size_MHz": 0.12, "highest_NQR_line_MHz": 0.06}, "B4": {"Vzz_1e21_V_per_m2": -0.14, "asymmetry": 0.49, "Vzz_axis": "along b", "isotope": "11B", "quadrupole_coupling_size_MHz": 0.141, "highest_NQR_line_MHz": 0.073}}}, "ground_state": {"method": "r²SCAN", "program": "dft", "energy_above_hull_meV_per_atom": 10, "magnetic_order": "none"}, "notes_on_the_results": {"notes": ["By Löwdin's projections, B1's p orbital along the axis of Vzz holds 0.86 electrons, and the two across it 0.95 each on average; B3's p orbital along the axis of Vzz holds 0.85 electrons, and the two across it 0.95 each on average; B4's p orbital along the axis of Vzz holds 0.95 electrons, and the two across it 0.91 each on average. These counts move charge from anions to cations, so they compare only between sites with like neighbours, and to about 0.03 electron. In our tests an imbalance of under 0.2 electron followed the gradient poorly.", "At Ti, V1, V2 and V3, a coarser mesh of k-points may change the gradient by up to a quarter, or by 0.04 × 10²¹ V/m² where it is small.", "Where the asymmetry is near 1, Vzz's sign and axis say little."]}, "run_times": {"this_property": ["r²SCAN single point with electric field gradients, 2 runs (8 atoms): 12 s (2,496 k-points) and 21 s (5,054 k-points) on 16 vCPUs (AMD EPYC).", "r²SCAN single point (8 atoms, 1,170 k-points): 29 s on 4 vCPUs (AMD EPYC).", "Together these used 11 vCPU-minutes."]}}